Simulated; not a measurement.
{"compound": "Rh(C8H12)(C9H7)", "formula": "C17H19Rh", "g_per_mol": 326.2, "ligands_with_charges_guessed_from_their_bond_lengths": {"C8H12": "CC1=C(C)C(C)=C1C, bound by 4 C in the start", "C9H7": "c1cc[c-]2cccc2c1, bound by 5 C in the start"}, "crystal": "This packing is hypothetical. The start is the measured structure of Co(C8H12)(C9H7) (at 110 K, Mutseneck et al., 2004, doi:10.1021/om0495832; COD 4061163), with its Co replaced by Rh. A real crystal of the compound, if there is one, may pack or join in another way, which would probably make it less volatile. As it's used here, it's in P2_1 and is made of molecules, with 2 C17H19Rh in a primitive cell.", "method": "Plane-wave PAW DFT in VASP 6.6.1, at 520 eV, without spin–orbit coupling. rev-vdW-DF2 relaxed the crystal, with its cell and in its starting symmetry unless a mode at Γ proved clearly unstable, and the free molecule. r²SCAN-D4, r²SCAN+rVV10 and, in all but the dearest crystals, PBE0-D4 are single points on those structures. The compound is taken to stay this crystal and to evaporate whole: melting, other crystal forms, the loss of a ligand and decomposition weren't calculated, so a value doesn't show that it can be sublimed. Each molecule is in a cube that keeps it over 9 Å from its images, with a dipole correction. The crystal's k-mesh is 3×2×2 for its energies, in a primitive cell of 7.0×8.1×12.7 Å. PBE0's exact exchange is cut off at 7 Å in both phases. No larger or smaller molecule was tried in the vapour. Every method shares rev-vdW-DF2's harmonic vibrations. The crystal has no thermal expansion or disorder, which overstates the entropy of sublimation and the pressure. The gas is ideal, with one conformer and any mirror image. Above its melting point the real pressure is the liquid's, which is lower. The vibrations come from finite differences, of 0.015 Å in the gas and 0.015 Å in the crystal, in a cell of 148 atoms at one k-point, with Phonopy and no dipole–dipole correction. Imaginary modes count as real, and none as under 8 cm⁻¹. By our own approximation, each group that can turn has a weak further spring, so that its entropy tends to a free rotor's and doesn't grow without limit.", "known_errors": ["In a check against measurements, rev-vdW-DF2 met our marks for enthalpies and temperatures, but missed our mark for changes between like compounds. They're mostly halides, carbonyls, cyclopentadienyls and β-diketonates, with no amide or alkoxide. Some vibrations, single points and gases' shapes were redone after its first scores.", "On 69 measured crystals the enthalpy's mean error was 13% in rev-vdW-DF2, 13% in r²SCAN-D4, 19% in r²SCAN+rVV10 and 11% in PBE0-D4, with biases of +8%, +3%, +17% and +3%. Part of that is the measurements', as two of one compound differ by 13% on average, in the 39 that have several. In rev-vdW-DF2 the change between 92 like pairs was off by 14 kJ/mol (81% of its mean size), with the right sign in 40 of the 53 changes of 10 kJ/mol or more.", "On 29, the kelvins at which a measured pressure is reached were off by 8%, 12%, 8% and 12%, in that order of methods, and the pressures by a mean 1.0, 1.6, 1.0 and 1.7 powers of ten. For the 16 metal-organics, hypothetical packings included, log10 of the calculated pressure over the measured one averaged +1.2, +1.9, +0.1 and +2.4, and 9 M(acac)3's entropies of sublimation were 12 to 20% too high, which r²SCAN+rVV10's high enthalpies offset.", "Hypothetical packings were off by 24% in 25 enthalpies and 15% in 6 temperatures, in rev-vdW-DF2. The worst temperature, ZrBr4's, was off by -44%.", "A second DFT program, our DFT code, repeated 44 early crystals' static energies on the same structures. It differed by a mean 1.5% in r²SCAN+rVV10, but was always lower in rev-vdW-DF2: by 4 to 7% for compounds with carbon, and by up to 18% for halides.", "In small crystals, 680 eV (six tested) or finer grids (five) moved the static energies by 0.6% at most. Another 3 Å on the least vacuum and the mesh's least repeat (eleven) moved them by up to 0.3%, or 2% in SbI3. A larger cell for the vibrations moved six crystals' entropies by up to 1.6%, and their lowest optical modes by up to 7%, but in 39 whose first cell had forces of over 0.04 eV/Å it moved the entropy by up to 6%, and in 17 of those a low mode by 10 to 58%. ", "For a random 30 early molecules of over 35 atoms, a longer search of the gas's shapes, from another seed, gained at most 0.6 kJ/mol (0.3% of the static energy). "], "spin": {"net_unpaired_electrons": "0", "about": "No other spin of the crystal's own molecule was calculated."}, "sublimation": [{"change": "Rh(C8H12)(C9H7), crystal → Rh(C8H12)(C9H7), gas", "static_energy_kJ_per_mol": {"rev-vdW-DF2": 101.2, "r²SCAN-D4": 95.1, "r²SCAN+rVV10": 106.8, "PBE0-D4": 95.0, "range": "11.8 kJ/mol, 12% of their mean size"}, "enthalpy_at_298_K_kJ_per_mol": {"rev-vdW-DF2": 95.8, "r²SCAN-D4": 89.6, "r²SCAN+rVV10": 101.4, "PBE0-D4": 89.6, "range": "11.8 kJ/mol, 13% of their mean size"}, "entropy_at_298_K_and_1_bar_J_per_mol_K": 220, "zero_point_change_kJ_per_mol": -3.9}], "vapour_pressure_over_the_crystal": {"°C": [25, 75, 125], "log10_Pa": {"r²SCAN-D4": [0.8, 3.0, 4.7], "r²SCAN+rVV10": [-1.3, 1.3, 3.2], "PBE0-D4": [0.8, 3.1, 4.7]}, "K_at_which_it_is_133_Pa_(1_Torr)": {"rev-vdW-DF2": 348, "r²SCAN-D4": 326, "r²SCAN+rVV10": 369, "PBE0-D4": 325, "range": "44 K, 13% of their mean size"}}, "parts_of_the_first_static_energy_kJ_per_mol": {"parting_the_rigid_molecules_in_rev-vdW-DF2": 106.6, "their_relaxing_in_the_gas_in_rev-vdW-DF2": -5.4, "the_D4_term_of_r²SCAN-D4": 67.3, "the_D4_term_of_PBE0-D4": 108.8}, "in_rev-vdW-DF2": {"mean_bonds_Å": {"relaxed_crystal": {"Rh–C": 2.189}, "gas": {"Rh–C": 2.19}}, "crystal": {"density_g_per_cm3": 1.554, "short_contacts_between_molecules_Å": {"C···H": 2.63, "H···H": 2.32, "C···C": 3.56}, "lowest_optical_modes_at_Γ_cm-1": "34 34 45 46 46 49 56 72 76 89 92 94", "space_group": "P2_1", "hall_symbol": "P 2yb", "cell_Å_and_degrees": [6.994, 8.061, 12.661, 90.0, 102.356, 90.0], "fractional_sites": "Rh 0.4332 0.5450 0.2130; C 0.7409 0.5671 0.5169; C 0.8548 0.6765 0.4666; C 0.5424 0.5484 0.4773; C 0.7720 0.7649 0.3749; C 0.2478 0.4637 0.9630; C 0.1930 0.2084 0.1881; C 0.7547 0.4847 0.0659; C 0.7062 0.2371 0.2933; C 0.2443 0.7602 0.2364; C 0.2517 0.6470 0.3240; C 0.4381 0.8199 0.2376; C 0.4508 0.6406 0.3846; C 0.5678 0.7490 0.3309; C 0.3766 0.4121 0.0670; C 0.3554 0.3037 0.1579; C 0.5882 0.4222 0.1103; C 0.5671 0.3134 0.2007; H 0.8126 0.4955 0.5877; H 0.0115 0.6887 0.5009; H 0.4558 0.4634 0.5155; H 0.8617 0.8466 0.3362; H 0.2432 0.3675 0.9000; H 0.3018 0.5795 0.9333; H 0.0971 0.4854 0.9726; H 0.1765 0.0846 0.1501; H 0.0527 0.2741 0.1629; H 0.2209 0.1901 0.2763; H 0.8062 0.3885 0.0159; H 0.8802 0.5208 0.1306; H 0.7100 0.5938 0.0141; H 0.7797 0.1272 0.2678; H 0.6296 0.1974 0.3566; H 0.8214 0.3263 0.3299; H 0.1124 0.7944 0.1776; H 0.1282 0.5803 0.3433; H 0.4778 0.9108 0.1825"}, "gas": {"Rh(C8H12)(C9H7)": {"search": "The learned potential OrbMol-v2 relaxed 24 shaken starts, with any groups turned, and no other isomer tried. DFT relaxed the shape that it has in the crystal's start, and the potential's lowest. They ended within 0.3 kJ/mol. One ring was then turned halfway to its next atom and it was relaxed again, which gained under 0.3 kJ/mol, if anything.", "ligand_atoms_at_bonding_distance": "Rh has 9 C", "dipole_D": 2.3, "symmetry_within_0.3_Å": {"symmetry_number": 1}, "lowest_modes_cm-1": "15 54 80 118 145 148 154 173 175 177 182 182", "structure_Å": "Rh 0.299 -0.349 -0.094; C -1.218 2.543 2.274; C -2.296 1.614 2.290; C 0.085 2.126 2.091; C -2.079 0.261 2.124; C -0.096 -2.651 -2.329; C 2.595 -0.331 -2.370; C -2.388 0.019 -1.804; C 0.301 2.338 -1.844; C 1.225 -1.392 1.641; C 1.566 -0.002 1.711; C -0.199 -1.524 1.738; C 0.352 0.740 1.936; C -0.751 -0.210 1.952; C 0.036 -1.209 -1.993; C 1.156 -0.244 -2.010; C -0.908 -0.109 -1.803; C 0.210 0.854 -1.820; H -1.432 3.605 2.408; H -3.313 1.984 2.436; H 0.907 2.846 2.076; H -2.912 -0.446 2.134; H 0.782 -3.220 -1.988; H -0.187 -2.798 -3.421; H -0.989 -3.088 -1.857; H 3.035 -1.278 -2.022; H 3.167 0.494 -1.920; H 2.735 -0.279 -3.466; H -2.771 0.254 -2.813; H -2.716 0.823 -1.124; H -2.865 -0.917 -1.473; H 0.108 2.736 -2.857; H 1.303 2.676 -1.536; H -0.434 2.790 -1.159; H 1.931 -2.213 1.538; H 2.571 0.413 1.680; H -0.758 -2.457 1.731"}}}, "run_times": ["r²SCAN single point on a molecule, to choose its spin, in VASP (37 atoms): 69 s on 16 vCPUs (Intel Xeon).", "rev-vdW-DF2 relaxation of a crystal and its cell in VASP (74 atoms): 675 s on 16 vCPUs (AMD EPYC).", "rev-vdW-DF2 force constants of a crystal by finite differences in VASP, 2 runs (148 atoms): 4,955 to 6,335 s each on 16 vCPUs (AMD EPYC, Intel Xeon).", "phonons and free energies from the force constants, in Phonopy (74 atoms): 3 s on 4 vCPUs (Intel Xeon).", "single points on a crystal, up to r²SCAN+rVV10, in VASP (74 atoms): 250 s on 16 vCPUs (AMD EPYC).", "single points on a crystal, up to PBE0, in VASP (74 atoms): 2,005 s on 16 vCPUs (AMD EPYC).", "rev-vdW-DF2 single point on a molecule in its crystal's shape, in VASP (37 atoms): 124 s on 16 vCPUs (AMD EPYC).", "a search of a molecule's shapes, with the learned potential OrbMol-v2 (37 atoms): 141 s on 8 vCPUs (AMD EPYC).", "rev-vdW-DF2 relaxation of a molecule in VASP, 3 runs (37 atoms): 484 to 1,574 s each on 16 vCPUs (AMD EPYC, Intel Xeon).", "rev-vdW-DF2 force constants of a molecule by finite differences in VASP, 3 runs (37 atoms): 1,639 to 1,845 s each on 16 vCPUs (AMD EPYC, Intel Xeon).", "single points on a molecule, up to r²SCAN+rVV10, in VASP (37 atoms): 311 s on 16 vCPUs (AMD EPYC).", "single points on a molecule, up to PBE0, in VASP (37 atoms): 180 s on 16 vCPUs (Intel Xeon)."]}